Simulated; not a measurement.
{"molecule": "Ge(NH2)2", "what": "How diamidogermanium ionises, takes up an electron and breaks into ions, in the gas", "formula": "H4GeN2", "ligands": {"NH2": "amido"}, "about": "Each species is calculated as one molecule in vacuum, in its lowest form found. Molecules are chosen to fill series, and some have never been made.", "series": ["The ions of M(NH2)2, in the gas", "The ions of Ge(NH2)X, in the gas", "The ions of GeX2, in the gas", "The ions of GeHₙ(NH2)2, in the gas", "The ions of GeH₂₋ₙ(NH2)ₙ, in the gas", "The ions of GeMeₙ(NH2)2, in the gas", "The ions of GeMe₂₋ₙ(NH2)ₙ, in the gas", "The ions of GeFₙ(NH2)2, in the gas", "The ions of GeF₂₋ₙ(NH2)ₙ, in the gas", "The ions of GeClₙ(NH2)2, in the gas", "The ions of GeCl₂₋ₙ(NH2)ₙ, in the gas", "The ions of Ge(NH2)ₙ, in the gas", "The ions of Ge(NH2)₂₋ₙ(dmamp)ₙ, in the gas", "Ions by the loss of NH2 from M(NH2)2, in the gas", "Ions by the loss of NH2 from Ge(NH2)X, in the gas", "Ions by the loss of X from Ge(NH2)X, in the gas", "Ions by the loss of X from GeX2, in the gas", "Ions by the loss of NH2 from GeHₙ(NH2)2, in the gas", "Ions by the loss of NH2 from GeMeₙ(NH2)2, in the gas", "Ions by the loss of NH2 from GeFₙ(NH2)2, in the gas", "Ions by the loss of NH2 from GeClₙ(NH2)2, in the gas", "Ions by the loss of NH2 from Ge(NH2)ₙ, in the gas"], "method": {"program": "PySCF 2.15.1, with density fitting. Our own code converges most of its orbitals, by direct minimisation, moves the atoms, and does some of its sums in a faster order.", "structures": "Relaxed in ωB97X-D3(BJ) and def2-TZVP (def2-SVP on C and H past 12 atoms), with core potentials beyond Kr, and with diffuse s and p functions for an anion. Differences of its forces gave the harmonic vibrations. Hirshfeld's charges and spins rest on spherical, spin-restricted Hartree–Fock atoms in their ground configurations, with fractional fillings.", "search": "A neutral's shapes, conformers and spins were searched with the learned potential OrbMol-v2, and then with DFT. Each ion was relaxed in its likely spins, first in def2-SVP, from the neutral's structure, from forms that the potential proposed and, with up to 8 atoms, from stretched and bent ones. It's the lowest form that any start reached, even if its bonds changed. Other isomers weren't searched for, and may lie lower.", "energies": "Differences of single points on those structures, with all electrons and scalar relativity (X2C), in x2c-TZVPPall with diffuse s, p and d functions (on H, x2c-TZVPall with a diffuse s). Each electronic state is the lowest found in ωB97X-D3(BJ), and the other methods start from it. Open shells are unrestricted, and so is a singlet where that was found to lower it. The main method is ωB97M-V, whose VV10 term is added after convergence, and B2GP-PLYP is a double hybrid. Each species has the spin that is lowest in ωB97M-V, unless all three other functionals put another lower. PBE0, and r²SCAN more so, tend to spread a hole or an extra electron too widely, which makes such ions too stable. An anion counts only if it holds its electron, in ωB97M-V and at its own structure, since the energy of one that doesn't depends on the basis.", "CCSD(T)": "On BHandHLYP's determinant of the same state, in x2c-QZVPPall with diffuse s to f functions (on H, x2c-TZVPPall with diffuse s and p). The empty orbitals are cut to the natural ones with fillings over about 10⁻⁴, and MP2 adds the rest. The valence is correlated, with the outer core of groups 1 to 12 and the filled d shell of groups 13 and 14. It isn't extrapolated to a complete basis.", "shared_terms": "Every method's value includes the same spin–orbit shift, from two-component X2C with Boettger's screening, in a split-valence basis, with 30% exact and 70% non-collinear Slater exchange, whose spin part is scaled where a transition metal's spin would otherwise change. In tests that scaling itself lowered a state by up to 0.14 eV (2% of an ionisation energy), and which states had it isn't recorded. The shift can also miss much of a degenerate level's lowering, which matters most in small radicals of heavy metals. Adiabatic values and thresholds are for 0 K, with the same unscaled zero-point energies. Vertical ones have none. An affinity is positive where the anion lies below the neutral.", "neutrals_whose_search_was_refined_in_PBE0-D3(BJ)_in_dft": ["Ge(NH2)2", "Ge(NH2)", "NH2"]}, "checks_against_measurements": ["On 58 measured vertical ionisation energies of main-group molecules (all closed-shell, and mostly halides, hydrides and organics), ωB97M-V is off by a mean of 0.14 eV (1.3%), which passes the limit of 3% that was set beforehand, as do its trends. It had no case like this one, so this counts as unchecked.", "On 34 measured adiabatic ionisation energies of main-group molecules (mostly small hydrides, halides and alkyls, and none of Ga, In, Sn or Zn), ωB97M-V is off by a mean of 0.16 eV (1.6%), which passes the limit of 3% that was set beforehand, as do its trends. It had no case like this one, so this counts as unchecked.", "On 16 measured thresholds of dissociative ionisation (of halomethanes, three hydrides and three carbonyls), ωB97M-V is off by a mean of 0.25 eV (2.1%), which passes the limit of 3% that was set beforehand, as do its trends. It had no case like this one, so this counts as unchecked.", "Vertical affinities and the other thresholds have no check of their own."], "check_of_the_search": "120 of these molecules, of up to 25 atoms, were drawn at random and calculated again from other starts, with twice the search. Of 63 main-group ones, 59 kept their ionisation energies and adiabatic affinity within 0.05 eV (about 0.5% of an ionisation energy), and in 1 a value changed by over 0.2 eV or only one search found the ion. Of 57 with a transition metal, 54 kept their ionisation energies and adiabatic affinity within 0.05 eV (about 0.5% of an ionisation energy), and in none a value changed by over 0.2 eV or only one search found the ion.", "check_in_a_second_code": "Psi4 1.11 repeated ωB97M-V's single points for 56 small molecules drawn at random, from its own first guess and with no search for the electronic state. Of 99 adiabatic ionisation energies and affinities, 88 agree within 0.02 eV (about 0.2% of an ionisation energy, or 1% of an affinity), and 9 differ by over 0.1 eV. In 8 of those Psi4's total energies are the higher, as they would be if it stopped in a higher state. The median difference is 0.3 meV. ", "doubts": ["Some of these results are doubtful; see the notes after them."], "ionisation": {"vertical_ionisation_energy": {"eV": {"ωB97M-V": 9.28, "PBE0-D3(BJ)": 9.03, "r²SCAN-D4": 8.9, "B2GP-PLYP-D3(BJ)": 9.24, "CCSD(T)": 9.42}, "agreement": "They agree on its sign, and span 0.52 eV (6% of ωB97M-V's).", "of_which_eV": {"spin–orbit": 0.0}}, "adiabatic_ionisation_energy": {"eV": {"ωB97M-V": 8.68, "PBE0-D3(BJ)": 8.54, "r²SCAN-D4": 8.49, "B2GP-PLYP-D3(BJ)": 8.64, "CCSD(T)": 8.73}, "agreement": "They agree on its sign, and span 0.24 eV (3% of ωB97M-V's).", "of_which_eV": {"zero-point": 0.01, "spin–orbit": 0.0}}, "the_ion's_relaxation_from_the_neutral's_structure_in_ωB97M-V_eV": -0.6, "the_orbital_that_is_emptied_in_ωB97M-V": {"percent_on": {"N 2p": 94}, "rms_radius_Å": 1.7, "without_that_electron_it_is_a": "doublet"}}, "attachment": {"notes": ["At the neutral's structure, Ge(NH2)2⁻ isn't bound in these calculations, so no vertical affinity is given.", "The lowest form found of Ge(NH2)2⁻ doesn't hold its electron in ωB97M-V."]}, "breaking": {"a_threshold_is": "The least energy that an electron has to bring, for two parts at rest in their lowest forms. An ion can appear later than that, since no barrier or rate of breaking is calculated, and attachment happens only at the molecule's resonances, which aren't calculated either. A negative threshold means that the step gives out energy. To break a bond into neutrals or an ion pair, an electron usually has to excite the molecule first, which can take several eV more than the energy given. Only the breaks that are listed were calculated, and another, such as one within a ligand or the loss of H2 or HX, may need less.", "breaks": [{"parts": [{"species": "Ge(NH2)", "name": "amidogermanium", "spins": {"Ge(NH2)": "doublet", "Ge(NH2)⁺": "singlet", "Ge(NH2)⁻": "triplet"}, "in_ωB97M-V_eV": {"adiabatic ionisation energy": 6.76, "adiabatic electron affinity": 0.15}}, {"species": "NH2", "name": "amino radical", "spins": {"NH2": "doublet", "NH2⁺": "triplet", "NH2⁻": "singlet"}, "in_ωB97M-V_eV": {"adiabatic ionisation energy": 11.11, "adiabatic electron affinity": 0.67}}], "thresholds": [{"bond dissociation energy at 0 K": "Ge(NH2)2 → Ge(NH2) + NH2", "eV": {"ωB97M-V": 3.6, "PBE0-D3(BJ)": 3.5, "r²SCAN-D4": 3.44, "B2GP-PLYP-D3(BJ)": 3.59, "CCSD(T)": 3.61}, "agreement": "They agree on its sign, and span 0.17 eV (5% of ωB97M-V's).", "of_which_eV": {"zero-point": -0.2, "spin–orbit": 0.0}}, {"dissociative ionisation": "e⁻ + Ge(NH2)2 → Ge(NH2)⁺ + NH2 + 2 e⁻", "eV": {"ωB97M-V": 10.36, "PBE0-D3(BJ)": 10.39, "r²SCAN-D4": 10.42, "B2GP-PLYP-D3(BJ)": 10.39, "CCSD(T)": 10.45}, "agreement": "They agree on its sign, and span 0.09 eV (1% of ωB97M-V's).", "of_which_eV": {"zero-point": -0.2, "spin–orbit": 0.0}, "dissociation_energy_of_Ge(NH2)2⁺_into_these_in_ωB97M-V_eV": 1.67}, {"dissociative ionisation": "e⁻ + Ge(NH2)2 → Ge(NH2) + NH2⁺ + 2 e⁻", "eV": {"ωB97M-V": 14.7, "PBE0-D3(BJ)": 14.6, "r²SCAN-D4": 14.53, "B2GP-PLYP-D3(BJ)": 14.67, "CCSD(T)": 14.73}, "agreement": "They agree on its sign, and span 0.20 eV (1% of ωB97M-V's).", "of_which_eV": {"zero-point": -0.26, "spin–orbit": 0.0}, "dissociation_energy_of_Ge(NH2)2⁺_into_these_in_ωB97M-V_eV": 6.02}, {"dissociative attachment": "e⁻ + Ge(NH2)2 → Ge(NH2)⁻ + NH2", "eV": {"ωB97M-V": 3.44, "PBE0-D3(BJ)": 3.22, "r²SCAN-D4": 3.1, "B2GP-PLYP-D3(BJ)": 3.43, "CCSD(T)": 3.38}, "agreement": "They agree on its sign, and span 0.34 eV (10% of ωB97M-V's).", "of_which_eV": {"zero-point": -0.22, "spin–orbit": 0.0}}, {"dissociative attachment": "e⁻ + Ge(NH2)2 → Ge(NH2) + NH2⁻", "eV": {"ωB97M-V": 2.93, "PBE0-D3(BJ)": 2.96, "r²SCAN-D4": 2.91, "B2GP-PLYP-D3(BJ)": 2.94, "CCSD(T)": 2.89}, "agreement": "They agree on its sign, and span 0.07 eV (2% of ωB97M-V's).", "of_which_eV": {"zero-point": -0.21, "spin–orbit": 0.0}}, {"ion pair": "e⁻ + Ge(NH2)2 → Ge(NH2)⁺ + NH2⁻ + e⁻", "eV": {"ωB97M-V": 9.68, "PBE0-D3(BJ)": 9.85, "r²SCAN-D4": 9.89, "B2GP-PLYP-D3(BJ)": 9.75, "CCSD(T)": 9.73}, "agreement": "They agree on its sign, and span 0.21 eV (2% of ωB97M-V's).", "of_which_eV": {"zero-point": -0.22, "spin–orbit": 0.0}}]}], "notes": ["In ωB97M-V the lowest dissociative ionisation here is e⁻ + Ge(NH2)2 → Ge(NH2)⁺ + NH2 + 2 e⁻, at 10.36 eV. It's the lowest in the other methods too.", "In ωB97M-V the lowest dissociative attachment here is e⁻ + Ge(NH2)2 → Ge(NH2) + NH2⁻, at 2.93 eV. It's the lowest in the other methods too."]}, "structures": [{"species": "Ge(NH2)2", "spin": "singlet", "in_ωB97X-D3(BJ)": {"parts": [{"part": "Ge", "count": 1, "Hirshfeld_charge_e": 0.24}, {"part": "NH2", "count": 2, "distances_Å": {"Ge–N": 1.827}, "Hirshfeld_charge_e": -0.12}], "angles_degrees": {"N–Ge–N": [97]}, "zero_point_energy_eV": 1.388, "harmonic_wavenumbers_cm⁻¹": "260 267 336 360 500 671 694 705 814 1568 1592 3601 3604 3712 3713", "atoms_Å": "Ge 0.000 0.000 0.000; N 0.803 -1.571 -0.471; H 1.738 -1.681 -0.833; H 0.318 -2.449 -0.389; N 1.400 1.102 -0.403; H 1.335 2.097 -0.269; H 2.297 0.821 -0.768"}}, {"species": "Ge(NH2)2⁺", "spin": "doublet", "⟨S²⟩_in_ωB97M-V": 0.76, "starts_relaxed": {"by the learned potential": 22, "by DFT": 5}, "in_ωB97X-D3(BJ)": {"parts": [{"part": "Ge", "count": 1, "Hirshfeld_charge_e": 0.73, "Hirshfeld_spin": 0.58}, {"part": "NH2", "count": 2, "distances_Å": {"Ge–N": 1.776}, "Hirshfeld_charge_e": 0.13, "Hirshfeld_spin": 0.21}], "angles_degrees": {"N–Ge–N": [112]}, "zero_point_energy_eV": 1.395, "harmonic_wavenumbers_cm⁻¹": "170 189 399 509 554 740 790 798 858 1555 1569 3534 3541 3646 3647", "atoms_Å": "Ge 0.000 0.000 0.000; N -0.470 -1.220 -1.201; H 0.175 -1.446 -1.953; H -1.048 -2.008 -0.933; N 0.806 1.395 -0.746; H 0.443 1.764 -1.620; H 1.235 2.109 -0.169"}}], "notes_on_the_results": {"doubts": ["In ωB97M-V, Ge(NH2)2⁺ at the neutral's structure slid away from the electronic state that it started in."]}, "run_times": ["ωB97X-D3(BJ) relaxations of a neutral species, with its vibrations, and its single points in four functionals and with spin–orbit coupling, and its ions at that structure, its Hartree–Fock orbitals and its dipole in small fields, in PySCF, 3 runs (3 to 7 atoms): 36 to 187 s each on 4 vCPUs (AMD EPYC, Intel Xeon).", "CCSD(T) in a quadruple-zeta basis, in PySCF, 6 runs (4 to 7 atoms): 17 to 276 s each on 8 vCPUs (AMD EPYC, Intel Xeon).", "search over the ions' shapes, conformers and spins, with the learned potential OrbMol-v2, 3 runs (3 to 7 atoms): 13 to 31 s each on 4 vCPUs (AMD EPYC, Intel Xeon).", "ωB97X-D3(BJ) relaxations of a cation, with its vibrations, and its single points in four functionals and with spin–orbit coupling, in PySCF, 3 runs (3 to 7 atoms): 22 to 386 s each on 4 vCPUs (AMD EPYC, Intel Xeon).", "ωB97X-D3(BJ) relaxations of an anion, in PySCF (7 atoms): 394 s on 4 vCPUs (AMD EPYC).", "ωB97X-D3(BJ) relaxations of an anion, with its vibrations, and its single points in four functionals and with spin–orbit coupling, in PySCF, 2 runs (3 to 4 atoms): 26 to 136 s each on 4 vCPUs (AMD EPYC).", "CCSD(T) in a quadruple-zeta basis, in PySCF, 3 runs (3 atoms): 9 to 10 s each on 4 vCPUs (AMD EPYC)."]}